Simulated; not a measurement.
{"material": "Fm-3m Pd(110) on Pnma Ir₃Si₄(100)", "family": "joints between two conductors", "design": {"substrate": "Ir3Si4", "film": "Pd", "fit": 1}, "method": "One abrupt interface between two stoichiometric slabs in vacuum, at 0 K, with the film strained to the substrate. Indices are on the axes of each space group's standard setting. Each crystal was relaxed beforehand in r²SCAN+rVV10 in VASP. The learned potential PET-MAD ranked its faces and endings, and with D3 chose the arrangement, and but for magnetic metals and some other magnets set the film's thinning and inner displacements and each slab's far face, which DFT holds as they are. r²SCAN+rVV10 in our DFT code (PAW, 480 eV, dipole correction) relaxed up to 6 Å on each side of the interface, and the same atoms of each slab alone, for up to three pairs of endings. The values are those of the pair with the highest work of separation less the cost of its two cuts, which is the potential's less what the bare slabs gain in DFT.", "check_against_measurements": {"summary": "The works were compared with published values for 30 pairs. The 6 pairs of solid elements, whose values rest on estimated surface energies, were 0.27 J/m² off (root mean square), but the 24 of a metal on a carbide, nitride or boride, mostly measured as liquid drops and then raised by 28% (the median by which the solid metals' calculated surface energies exceed their liquids' measured surface tensions), were 1.3 J/m² too high on average, and their differences hardly beat predicting none (1.15 against 1.26 J/m²). The work functions of 41 faces, nearly all of elements, were 0.31 eV off, and 0.11 eV too low on average. Works between other compounds, and the distance, are unchecked. About a fifth of the library was added after this comparison: most of its magnets, ordered alloys and semimetals, every crystal of over 24 atoms, and those with Pr, Nd or a noble gas.", "properties": {"work of separation": {"bar": "missed, with an error in a change of 1.18 J/m², against a bar of 0.45 and 1.44 for predicting no change", "least_change_taken_as_resolved": "1.45 J/m²"}, "contact potential": {"bar": "missed, with an error in a change of 0.41 eV, against a bar of 0.30 and 0.82 for predicting no change", "least_change_taken_as_resolved": "0.45 eV"}}}, "warnings": ["Only those faces of Ir₃Si₄ that have small cells were tried, so it may have one of lower energy.", "Nothing tests how far the two crystals would react in time, or whether this interface could be grown. Other faces, endings or oxygen contents can give very different values."], "caution": "Some of these results are doubtful; see the notes after them.", "substrate": {"formula": "Ir3Si4", "space_group": "Pnma", "lattice_lengths_A": [18.859, 3.691, 5.79], "face": "(100)", "cells_in_the_ending": 1, "outer_planes_before_relaxing": "Si, Si at 1.0 Å, Ir₂ at 1.6 Å, Si at 2.6 Å", "on_the_relaxed_bare_face": "each element's outermost atom lies at a depth of 0.0 Å for Si and 1.4 Å for Ir", "bare_work_function_eV": 4.5}, "film": {"formula": "Pd", "space_group": "Fm-3m", "lattice_lengths_A": [3.897, 3.897, 3.897], "face": "(110)", "cells_in_the_ending": 1, "outer_planes_before_relaxing": "Pd, Pd at 1.4 Å, Pd at 2.8 Å", "note": "The lattice lengths are the unstrained crystal's, and the bare levels the strained film's.", "bare_work_function_eV": 4.84}, "fit": "8 cells of Pd(110) on 4 of Ir₃Si₄(100), with [1-1-2] along [021], in 85.5 Å² and 184 atoms; the film is strained by +3.8% and −4.2% in the plane and +0.8% along its normal", "values": {"work_of_separation_J_per_m2": 4.92, "shortest_distance_across_A": 2.27, "contact_potential_eV": 0.34}, "standard_errors": {}, "definitions": {"work_of_separation_J_per_m2": "The energy to part the interface into two relaxed slabs, with the film still strained.", "shortest_distance_across_A": "The shortest distance between an atom of the substrate and one of the film.", "contact_potential_eV": "The film's work function less the substrate's, on the bare faces that join."}, "search": ["the learned potential PET-MAD, with D3's dispersion, relaxed 30 placings of 3 pairs of endings, and has a work of separation of 5.17 J/m² for this one", "Ir₃Si₄ ends, before relaxing and in one cell of its face, in Si, Si at 1.0 Å, Ir₂ at 1.6 Å, Si at 2.6 Å"], "other_endings": ["in the same DFT with Ir₃Si₄ ending in Si, Ir₂ at 1.0 Å, Si at 1.6 Å, Si at 2.6 Å, which ranks 0.57 J/m² behind: contact potential +0.20 eV and work of separation 4.48 J/m², with a bare work function of 4.64 eV for Ir₃Si₄ and Pd–Si nearest across (its joined cell's furthest atom, of Si, moved 1.81 Å; less sure, for a rearranged joined cell and a rearranged bare slab)", "in the same DFT with Ir₃Si₄ ending in Si, Ir at 0.3 Å, Ir at 1.5 Å, Si at 1.9 Å, which ranks 0.94 J/m² behind: contact potential +0.00 eV and work of separation 3.98 J/m², with a bare work function of 4.84 eV for Ir₃Si₄ and Pd–Si nearest across (its joined cell's furthest atom, of Si, moved 2.20 Å; less sure, for a rearranged joined cell and a rearranged bare slab)"], "bonding": "shortest distance across 2.27 Å (Pd–Si, the film's atom first); contacts within 1.17 times their covalent radii and 0.7 Å of both atoms' shortest: Pd–Si 33.9 per nm² at 2.27–2.77 Å, Pd–Ir 12.9 per nm² at 2.78–3.00 Å", "structure": {"cell_A": [[7.382, 5.79, 0.0], [-7.382, 5.79, 0.0], [0.0, 0.0, 43.2]], "symbols": "Si Ir Ir Si Si Si Ir Ir Si Si Ir Ir Si Si Si Ir Ir Si Si Si Ir Ir Si Si Ir Ir Si Si Si Ir Ir Si Si Si Ir Ir Si Si Ir Ir Si Si Si Ir Ir Si Si Si Ir Ir Si Si Ir Ir Si Si Si Ir Ir Si Si Si Ir Ir Si Si Ir Ir Si Si Si Ir Ir Si Si Si Ir Ir Si Si Ir Ir Si Si Si Ir Ir Si Si Si Ir Ir Si Si Ir Ir Si Si Si Ir Ir Si Si Si Ir Ir Si Si Ir Ir Si Si Pd Pd Pd Pd Pd Pd Pd Pd Pd Pd Pd Pd Pd Pd Pd Pd Pd Pd Pd Pd Pd Pd Pd Pd Pd Pd Pd Pd Pd Pd Pd Pd Pd Pd Pd Pd Pd Pd Pd Pd Pd Pd Pd Pd Pd Pd Pd Pd Pd Pd Pd Pd Pd Pd Pd Pd Pd Pd Pd Pd Pd Pd Pd Pd Pd Pd Pd Pd Pd Pd Pd Pd", "substrate_atoms": 112, "positions_from_the_learned_potential_A": [[-0.92, 8.37, 6.64], [-2.77, 6.98, 6.98], [-0.92, 10.34, 8.03], [-2.77, 8.85, 8.37], [-2.77, 6.18, 9.14], [-0.92, 9.32, 10.14], [-2.77, 8.05, 10.72], [6.46, 5.8, 10.76], [4.61, 4.54, 11.77], [-0.92, 7.43, 12.52], [-2.77, 8.68, 13.54], [6.46, 5.17, 13.58], [-2.77, 6.44, 14.15], [-0.92, 9.13, 15.15], [-0.92, 5.94, 15.92], [-2.77, 7.55, 16.27], [-0.92, 9.82, 17.45], [4.61, 5.64, 17.8], [-2.77, 8.24, 18.57], [6.44, 5.16, 19.58], [-2.77, 6.41, 20.13], [-0.92, 8.67, 20.1], [4.55, 4.14, 21.21], [-0.88, 7.07, 21.92], [-2.64, 5.84, 22.93], [-1.01, 9.4, 22.78], [-2.74, 8.08, 23.68], [6.02, 4.98, 24.66], [2.77, 2.58, 6.64], [0.92, 1.19, 6.98], [2.77, 4.55, 8.03], [0.92, 3.06, 8.37], [-6.46, 6.18, 9.14], [2.77, 3.53, 10.14], [0.92, 2.26, 10.72], [2.77, 5.8, 10.76], [0.92, 4.54, 11.77], [-4.61, 7.43, 12.52], [0.92, 2.89, 13.54], [2.77, 5.17, 13.58], [-6.46, 6.44, 14.15], [2.77, 3.34, 15.15], [-4.61, 5.94, 15.92], [0.92, 1.76, 16.27], [2.77, 4.03, 17.45], [0.92, 5.64, 17.8], [0.92, 2.45, 18.57], [2.76, 5.13, 19.58], [-6.47, 6.42, 20.13], [2.76, 2.86, 20.2], [0.96, 4.15, 21.25], [-4.64, 6.99, 22.05], [-6.55, 5.81, 22.93], [2.66, 3.49, 22.99], [0.79, 2.19, 23.89], [2.88, 5.39, 24.62], [2.77, 8.37, 6.64], [0.92, 6.98, 6.98], [-4.62, 4.55, 8.03], [0.92, 8.85, 8.37], [0.92, 6.18, 9.14], [2.77, 9.32, 10.14], [0.92, 8.05, 10.72], [-4.62, 5.8, 10.76], [0.92, 10.33, 11.77], [2.77, 7.43, 12.52], [0.92, 8.68, 13.54], [-4.61, 5.17, 13.58], [0.92, 6.44, 14.15], [2.77, 9.13, 15.15], [2.77, 5.94, 15.92], [0.92, 7.55, 16.27], [-4.61, 4.03, 17.45], [-6.46, 5.64, 17.8], [0.92, 8.24, 18.57], [-4.62, 5.16, 19.57], [0.94, 6.41, 20.16], [2.77, 8.69, 20.15], [0.92, 9.95, 21.18], [2.8, 7.23, 22.01], [1.04, 5.91, 23.01], [-4.62, 3.66, 22.99], [0.82, 8.23, 23.57], [-4.84, 4.44, 25.26], [-0.92, 2.58, 6.64], [4.61, 6.98, 6.98], [-0.92, 4.55, 8.03], [-2.77, 3.06, 8.37], [4.62, 6.18, 9.14], [-0.92, 3.53, 10.14], [-2.77, 2.26, 10.72], [-0.93, 5.8, 10.76], [-2.77, 4.54, 11.77], [-0.92, 1.64, 12.52], [-2.77, 2.89, 13.54], [-0.92, 5.17, 13.58], [4.61, 6.44, 14.15], [-0.92, 3.34, 15.15], [6.46, 5.94, 15.92], [4.61, 7.55, 16.27], [-0.92, 4.03, 17.45], [-2.77, 5.64, 17.8], [-2.77, 2.45, 18.57], [-0.91, 5.15, 19.58], [4.59, 6.42, 20.12], [-0.92, 2.89, 20.17], [-2.75, 4.14, 21.21], [-0.9, 1.33, 22.01], [4.57, 5.9, 22.89], [-0.82, 3.64, 22.89], [-2.69, 2.45, 23.67], [-0.8, 6.0, 24.58], [-4.64, 5.45, 36.56], [0.89, 9.8, 35.27], [-4.64, 5.45, 33.85], [0.89, 9.8, 32.46], [-4.65, 5.45, 31.09], [0.89, 9.8, 29.68], [-4.66, 5.5, 28.27], [0.92, 9.79, 26.87], [-4.57, 6.68, 24.71], [1.82, 7.63, 36.56], [-0.03, 6.18, 35.27], [1.82, 7.63, 33.85], [-0.03, 6.18, 32.46], [1.81, 7.62, 31.09], [-0.07, 6.17, 29.7], [1.75, 7.57, 28.34], [-0.12, 6.12, 26.83], [1.87, 7.53, 25.46], [-0.03, 0.39, 36.56], [5.51, 4.73, 35.27], [-0.03, 0.39, 33.85], [5.5, 4.73, 32.46], [-0.03, 0.39, 31.09], [5.55, 4.73, 29.71], [0.01, 0.44, 28.33], [5.62, 4.74, 26.97], [0.23, 0.52, 25.6], [-0.95, 8.35, 36.56], [-2.8, 6.9, 35.27], [-0.95, 8.35, 33.85], [-2.8, 6.9, 32.46], [-0.96, 8.35, 31.09], [-2.8, 6.88, 29.68], [-0.95, 8.3, 28.28], [-2.81, 6.79, 26.79], [-0.93, 8.34, 25.39], [-1.87, 4.73, 36.56], [-3.72, 3.28, 35.27], [-1.88, 4.73, 33.85], [-3.72, 3.28, 32.46], [-1.88, 4.73, 31.09], [-3.75, 3.28, 29.72], [-1.92, 4.71, 28.28], [-3.8, 3.22, 27.02], [-2.27, 4.31, 25.22], [4.59, 6.9, 36.56], [2.74, 5.45, 35.27], [4.58, 6.9, 33.85], [2.74, 5.45, 32.46], [4.58, 6.9, 31.09], [2.75, 5.44, 29.72], [4.61, 6.89, 28.34], [2.71, 5.42, 26.98], [4.65, 6.88, 25.54], [3.66, 3.28, 36.56], [1.82, 1.84, 35.27], [3.66, 3.28, 33.85], [1.81, 1.83, 32.46], [3.66, 3.28, 31.09], [1.83, 1.86, 29.72], [3.75, 3.28, 28.34], [1.85, 2.02, 27.01], [3.75, 3.35, 25.6], [0.89, 4.01, 36.56], [-0.95, 2.56, 35.27], [0.89, 4.01, 33.85], [-0.96, 2.56, 32.46], [0.89, 4.0, 31.09], [-0.96, 2.57, 29.7], [0.85, 4.06, 28.34], [-0.92, 2.63, 26.9], [0.82, 4.11, 25.24]], "relaxed_positions_A": [[-0.92, 8.37, 6.64], [-2.77, 6.98, 6.98], [-0.92, 10.34, 8.03], [-2.77, 8.85, 8.37], [-2.77, 6.18, 9.14], [-0.92, 9.32, 10.14], [-2.77, 8.05, 10.72], [6.46, 5.8, 10.76], [4.61, 4.54, 11.77], [-0.92, 7.43, 12.52], [-2.77, 8.68, 13.54], [6.46, 5.17, 13.58], [-2.77, 6.44, 14.15], [-0.92, 9.13, 15.15], [-0.92, 5.94, 15.92], [-2.77, 7.55, 16.27], [-0.92, 9.82, 17.45], [4.61, 5.64, 17.8], [-2.77, 8.24, 18.57], [6.45, 5.14, 19.57], [-2.78, 6.4, 20.13], [-0.92, 8.67, 20.13], [4.58, 4.16, 21.21], [-0.9, 7.08, 21.96], [-2.68, 5.84, 22.94], [-1.01, 9.38, 22.82], [-2.74, 8.05, 23.76], [6.05, 4.99, 24.69], [2.77, 2.58, 6.64], [0.92, 1.19, 6.98], [2.77, 4.55, 8.03], [0.92, 3.06, 8.37], [-6.46, 6.18, 9.14], [2.77, 3.53, 10.14], [0.92, 2.26, 10.72], [2.77, 5.8, 10.76], [0.92, 4.54, 11.77], [-4.61, 7.43, 12.52], [0.92, 2.89, 13.54], [2.77, 5.17, 13.58], [-6.46, 6.44, 14.15], [2.77, 3.34, 15.15], [-4.61, 5.94, 15.92], [0.92, 1.76, 16.27], [2.77, 4.03, 17.45], [0.92, 5.64, 17.8], [0.92, 2.45, 18.57], [2.77, 5.14, 19.58], [-6.47, 6.41, 20.13], [2.76, 2.89, 20.22], [0.96, 4.17, 21.29], [-4.63, 7.04, 22.07], [-6.51, 5.82, 22.94], [2.73, 3.53, 22.99], [0.85, 2.22, 23.85], [2.9, 5.4, 24.64], [2.77, 8.37, 6.64], [0.92, 6.98, 6.98], [-4.62, 4.55, 8.03], [0.92, 8.85, 8.37], [0.92, 6.18, 9.14], [2.77, 9.32, 10.14], [0.92, 8.05, 10.72], [-4.62, 5.8, 10.76], [0.92, 10.33, 11.77], [2.77, 7.43, 12.52], [0.92, 8.68, 13.54], [-4.61, 5.17, 13.58], [0.92, 6.44, 14.15], [2.77, 9.13, 15.15], [2.77, 5.94, 15.92], [0.92, 7.55, 16.27], [-4.61, 4.03, 17.45], [-6.46, 5.64, 17.8], [0.92, 8.24, 18.57], [-4.62, 5.15, 19.57], [0.93, 6.4, 20.17], [2.77, 8.68, 20.15], [0.93, 9.96, 21.21], [2.8, 7.19, 22.02], [1.01, 5.91, 23.03], [-4.62, 3.63, 22.96], [0.84, 8.23, 23.61], [-4.89, 4.39, 25.23], [-0.92, 2.58, 6.64], [4.61, 6.98, 6.98], [-0.92, 4.55, 8.03], [-2.77, 3.06, 8.37], [4.62, 6.18, 9.14], [-0.92, 3.53, 10.14], [-2.77, 2.26, 10.72], [-0.93, 5.8, 10.76], [-2.77, 4.54, 11.77], [-0.92, 1.64, 12.52], [-2.77, 2.89, 13.54], [-0.92, 5.17, 13.58], [4.61, 6.44, 14.15], [-0.92, 3.34, 15.15], [6.46, 5.94, 15.92], [4.61, 7.55, 16.27], [-0.92, 4.03, 17.45], [-2.77, 5.64, 17.8], [-2.77, 2.45, 18.57], [-0.92, 5.15, 19.58], [4.61, 6.41, 20.12], [-0.9, 2.9, 20.19], [-2.76, 4.15, 21.22], [-0.89, 1.35, 22.04], [4.61, 5.9, 22.9], [-0.84, 3.64, 22.91], [-2.71, 2.41, 23.67], [-0.82, 5.93, 24.62], [-4.65, 5.46, 36.62], [0.89, 9.81, 35.33], [-4.65, 5.46, 33.91], [0.88, 9.8, 32.52], [-4.65, 5.46, 31.15], [0.88, 9.8, 29.72], [-4.68, 5.51, 28.31], [0.91, 9.81, 26.89], [-4.57, 6.66, 24.81], [1.81, 7.63, 36.62], [-0.03, 6.19, 35.33], [1.81, 7.63, 33.91], [-0.04, 6.19, 32.52], [1.81, 7.63, 31.15], [-0.08, 6.17, 29.76], [1.73, 7.58, 28.39], [-0.14, 6.1, 26.86], [1.84, 7.5, 25.52], [-0.03, 0.4, 36.62], [5.5, 4.74, 35.33], [-0.04, 0.4, 33.91], [5.5, 4.74, 32.52], [-0.04, 0.39, 31.15], [5.54, 4.74, 29.75], [0.01, 0.45, 28.36], [5.62, 4.74, 26.98], [0.22, 0.58, 25.61], [-0.96, 8.36, 36.62], [-2.8, 6.91, 35.33], [-0.96, 8.36, 33.91], [-2.81, 6.91, 32.52], [-0.96, 8.36, 31.15], [-2.81, 6.89, 29.72], [-0.95, 8.3, 28.31], [-2.81, 6.8, 26.85], [-0.95, 8.31, 25.41], [-1.88, 4.74, 36.62], [-3.73, 3.29, 35.33], [-1.88, 4.74, 33.91], [-3.73, 3.29, 32.52], [-1.88, 4.74, 31.15], [-3.76, 3.29, 29.77], [-1.95, 4.71, 28.33], [-3.84, 3.23, 27.05], [-2.34, 4.28, 25.2], [4.58, 6.91, 36.62], [2.73, 5.46, 35.33], [4.58, 6.91, 33.91], [2.73, 5.46, 32.52], [4.58, 6.91, 31.15], [2.75, 5.45, 29.77], [4.59, 6.91, 28.36], [2.7, 5.42, 27.03], [4.66, 6.88, 25.56], [3.66, 3.29, 36.62], [1.81, 1.84, 35.33], [3.66, 3.29, 33.91], [1.81, 1.84, 32.52], [3.65, 3.29, 31.15], [1.82, 1.86, 29.78], [3.75, 3.29, 28.38], [1.83, 2.03, 27.07], [3.71, 3.35, 25.64], [0.89, 4.02, 36.62], [-0.96, 2.57, 35.33], [0.89, 4.02, 33.91], [-0.96, 2.57, 32.52], [0.88, 4.01, 31.15], [-0.97, 2.58, 29.75], [0.83, 4.08, 28.4], [-0.95, 2.66, 26.94], [0.83, 4.09, 25.25]], "largest_force_eV_per_A": 0.064}, "notes_on_the_results": {"warnings": ["The joined cell has rearranged, moving an atom of Pd in Pd by 1.4 Å, and another search could end elsewhere.", "The crystals have begun to react or mix, and the values include that. These atoms have lost at least half of their shortest bonds to their own crystal, and are bonded to the other: 1 Si of Ir₃Si₄ (from Ir to Pd)."]}, "run_times": ["structure search with the learned potential PET-MAD and D3 (184 atoms): 358 s on 16 vCPUs (Intel Xeon).", "r²SCAN+rVV10 relaxation of a slab in our DFT code, 7 runs (72 to 184 atoms): 55 to 3,100 s each on 16 vCPUs (Intel Xeon).", "r²SCAN+rVV10 single point of a slab in our DFT code, 3 runs (184 atoms): 254 to 507 s each on 60 vCPUs (AMD EPYC, Intel Xeon).", "r²SCAN+rVV10 single point of a slab in our DFT code, 4 runs (72 to 112 atoms): 136 to 409 s each on 16 vCPUs (AMD EPYC, Intel Xeon)."]}